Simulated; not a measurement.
{"formula": "Zr2Ir3Ge", "space_group": "R-3m", "property": "electric field gradients and quadrupole couplings", "method": {"name": "r²SCAN", "program": "dft", "known_error": "These runs use's own PAW data, which differ from the ground state's."}, "notes": ["The gradients are for atoms at rest. Vzz is the tensor's principal value of largest size. A coupling is the size of eQVzz/h, for the isotope's tabulated quadrupole moment Q (Stone, IAEA, INDC(NDS)-0833, 2021).", "Spin–orbit coupling is left out, which can move the gradients at and beside Ir. In our tests it moved some heavy elements' by next to nothing, and Bi's in Bi₂Se₃ by over half."], "caution": "Some of these results are doubtful; see the notes after them.", "structure": {"cell": {"a": 5.372, "c": 11.939}, "sites": [["Zr", "6c", 0, 0, 0.3739], ["Ir", "9d", 0.5, 0, 0.5], ["Ge", "3a", 0, 0, 0]], "relaxed_in": "r²SCAN", "starting_structure": "a calculated one from the Alexandria database"}, "values": {"sites": {"Zr": {"Vzz_1e21_V_per_m2": 1.57, "asymmetry": 0.0, "isotope": "91Zr", "quadrupole_coupling_size_MHz": 6.66, "highest_NQR_line_MHz": 2.0}, "Ir": {"Vzz_1e21_V_per_m2": -15.1, "asymmetry": 0.67, "Vzz_axis": "at 63° to its shortest bond (to Ge)", "isotope": "191Ir", "quadrupole_coupling_size_MHz": 298, "highest_NQR_line_MHz": 160}, "Ge": {"Vzz_1e21_V_per_m2": -4.84, "asymmetry": 0.0, "isotope": "73Ge", "quadrupole_coupling_size_MHz": 22.9, "highest_NQR_line_MHz": 3.82}}}, "ground_state": {"method": "r²SCAN", "program": "dft", "energy_above_hull_meV_per_atom": 92, "magnetic_order": "none"}, "notes_on_the_results": {"notes": ["By Löwdin's projections in the DFT code, Ir's d orbitals hold 8.00 electrons, and dxy + dx²−y² − (dxz + dyz)/2 − dz² is +0.13, with z along the axis of Vzz. These counts move charge from anions to cations, so they compare only between sites with like neighbours, and to about 0.03 electron. A positive imbalance makes Vzz more positive, but uneven p orbitals, which aren't counted, often outweigh it.", "The gradient at Ir is less sure than the known error says.", "At Zr and Ge, a coarser mesh of k-points may change the gradient by up to a quarter, or by 0.04 × 10²¹ V/m² where it is small."]}, "run_times": {"this_property": ["r²SCAN single point with electric field gradients (6 atoms, 16×16×16 k-mesh): 93 s on 4 vCPUs (Intel Xeon).", "r²SCAN single point with electric field gradients on a coarser k-mesh as a check (6 atoms, 13×13×13 k-mesh): 41 s on 4 vCPUs (Intel Xeon).", "r²SCAN single point (6 atoms, 10×10×10 k-mesh): 28 s on 4 vCPUs (Intel Xeon).", "Together these used 11 vCPU-minutes."]}}